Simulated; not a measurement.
{"formula": "GeF2", "space_group": "Pnma", "property": "Seebeck coefficient against doping and temperature", "of": {"carriers": "electrons"}, "method": {"name": "Boltzmann equation at a constant relaxation time, on HSE06's bands with spin–orbit coupling, as our own script fitted them to its levels and r²SCAN's", "program": "The DFT code and BoltzTraP2 26.3.1", "known_error": "In our only tests with gaps over 1 eV in r²SCAN, on three oxides and TiCoSb, whose gaps reach 2.2 eV, it fell short of all 14 measured coefficients, typically by a third. Our checks add no k-points between the lines that a note describes, so a value can occasionally be off by several times what they show, above all where many bands cross near an edge, as in a supercell."}, "notes": ["Each mass is that of one parabolic band with as many electrons and the same conductivity or Seebeck coefficient.", "The values without an axis are for grains of all orientations side by side.", "While one sign of carrier conducts, the coefficient depends on how the relaxation time changes with energy, and not on its length. The second set of values has scattering in proportion to the density of states, which in doped crystals missed measurements by more, nearly always falling short, and sometimes had the wrong sign.", "The highest power factor is sought among the dopings of 10¹⁷ to 10²¹ per cm³ that give the coefficient the carriers' own sign, and leave the Fermi level within 0.5 eV of the gap.", "Doping only moves the Fermi level in the static crystal's bands, which is crude at 10²¹ per cm³. Phonon drag and polarons are left out, and whether the crystal can be so doped or so heated isn't calculated.", "The remaining notes are on the crystal's structure and ground state.", "The gap of a halide in r²SCAN+rVV10 is typically 25 to 35% too narrow, by our tests."], "caution": "The crystal's structure or ground state is in some doubt; see the notes after the results.", "structure": {"cell": {"a": 8.271, "b": 5.224, "c": 4.285}, "sites": [["Ge", "4c", 0.1131, 0.25, 0.2612], ["F", "4a", 0, 0, 0], ["F", "4c", 0.2781, 0.25, 0.9819]], "relaxed_in": "r²SCAN+rVV10", "starting_structure": "a calculated one from the Materials Project"}, "values": {"net_doping_per_cm3": [1e+18, 1e+19, 1e+20, 1e+21], "seebeck_coefficient_microvolt_per_K": {"300 K": [-552, -355, -169, -46], "600 K": [-641, -443, -250, -88], "900 K": [-693, -495, -300, -124]}, "seebeck_coefficient_with_scattering_by_density_of_states_microvolt_per_K": {"300 K": [-507, -311, -132, -27], "600 K": [-595, -397, -206, -53], "900 K": [-644, -446, -251, -78]}, "seebeck_coefficient_by_axis_microvolt_per_K": {"a": {"300 K": [null, null, -173, -50], "600 K": [-647, -450, -256, -93], "900 K": [-701, -503, -307, -132]}, "b": {"300 K": [-551, -354, -168, -44], "600 K": [-638, -440, -247, -84], "900 K": [-689, -490, -295, -118]}, "c": {"300 K": [-551, -354, -169, -46], "600 K": [-641, -443, -250, -90], "900 K": [-695, -497, -301, -127]}}, "conductivity_over_relaxation_time_1e18_per_ohm_m_s": {"300 K": [0.03, 0.3, 3.0, 28], "600 K": [0.029, 0.29, 2.9, 28], "900 K": [0.028, 0.28, 2.8, 26]}, "conductivity_over_relaxation_time_by_axis_1e18_per_ohm_m_s": {"a": {"300 K": [null, null, 1.7, 18], "600 K": [0.018, 0.18, 1.8, 18], "900 K": [0.018, 0.18, 1.8, 17]}, "b": {"300 K": [0.04, 0.4, 4.0, 37], "600 K": [0.039, 0.39, 3.8, 35], "900 K": [0.037, 0.37, 3.7, 33]}, "c": {"300 K": [0.032, 0.32, 3.2, 30], "600 K": [0.032, 0.32, 3.1, 30], "900 K": [0.031, 0.31, 3.1, 29]}}, "fermi_level_above_the_conduction_band_bottom_eV": {"300 K": [-0.1, -0.04, 0.04, 0.22], "600 K": [-0.26, -0.14, 0.0, 0.21], "900 K": [-0.43, -0.25, -0.07, 0.19]}, "conductivity_mass_in_electron_masses": {"300 K": [0.94, 0.94, 0.94, 0.99], "600 K": [0.96, 0.96, 0.96, 1.0], "900 K": [0.99, 0.99, 1.0, 1.1]}, "seebeck_mass_in_electron_masses": {"300 K": [1.6, 1.6, 1.6, 1.5], "600 K": [1.6, 1.6, 1.6, 1.6], "900 K": [1.6, 1.6, 1.6, 1.6]}, "highest_power_factor_over_relaxation_time_1e10_W_per_m_K2_s": {"300 K": 8.9, "600 K": 24, "900 K": 41}, "doping_at_that_power_factor_per_cm3": {"300 K": 2e+20, "600 K": 4e+20, "900 K": 7e+20}, "seebeck_coefficient_at_that_power_factor_microvolt_per_K": {"300 K": -132, "600 K": -140, "900 K": -144}, "gap_of_these_bands_eV": 5.2}, "ground_state": {"method": "r²SCAN+rVV10", "program": "dft", "energy_above_hull_meV_per_atom": 28, "magnetic_order": "none"}, "notes_on_the_results": {"notes": ["The bands are r²SCAN's, corrected by a fit to HSE06's own levels at 40 k-points. Near the edges the fit misses a point that is left out of it by about 1 meV, on average.", "The bands have a gap of 5.20 eV, against a gap of 4.51 eV in r²SCAN with spin–orbit coupling.", "Within 0.3 eV of their bottom, the conduction bands have minima at a point near k = (0, 0.32, 0) (2 valleys). Here k is in the reciprocal axes of the conventional cell. Valleys with a barrier of under 15 meV between them count as one. Where two bands cross, the interpolation can make the crossing look like a valley.", "The sums count the calculated bands' states within 1.2 eV of the band edges, with BoltzTraP2's limit on the Fermi function's argument (fd._FD_XMAX) set to 60. For the second set, our script finds the mean squared velocity at each energy in bins of 0.005 meV, on up to eight randomly shifted k-meshes.", "BoltzTraP2 interpolated the bands from 573 k-points that symmetry leaves distinct, and misses further points near the edges by about 1 meV. The crystal's lattice planes lie up to 8.3 Å apart, so each k-point near a band edge was put on a line of 12 across the zone, at right angles to those planes. As a check, the sums were repeated with lines of half as many, and with a Fourier series that is smoother from one line to the next, each time with other random shifts. That changes the given tables of Seebeck coefficients and conductivities by 4% or less, with a coefficient's size taken as at least 86 μV/K and at most 500. Any that it changes by over 5%, or doesn't give, is null, as is an axis's coefficient wherever its conductivity is. So is any mass or power factor that rests on one, or itself changes by over 10%, or whose best doping isn't settled.", "The remaining notes are on the crystal's structure and ground state.", "Another structure of this formula, a measured one (COD 1528938) in space group P2_12_12_1, lies 7 meV per atom below the crystal."]}, "run_times": {"this_property": ["r²SCAN single point, 2 runs (12 atoms): 7 s (48 k-points) and 12 s (210 k-points) on 4 vCPUs (AMD EPYC).", "r²SCAN single point with band energies, 2 runs (12 atoms, 48 k-points): 7 s (bands at 18 k-points) and 12 s (bands at 67 k-points) on 4 vCPUs (AMD EPYC).", "r²SCAN+SOC single point with band energies, 6 runs (12 atoms, 48 k-points): from 8 s (bands at 10 k-points) to 21 s (bands at 98 k-points) on 16 vCPUs, summing to 89 s.", "Gaussian-process model of a hybrid's correction to the bands, 3 runs: 1 s each on 4 vCPUs (AMD EPYC), summing to 3 s.", "HSE06+SOC single point with band energies, 2 runs (12 atoms, 24 k-points, light settings): 68 s (bands at 12 k-points) and 71 s (bands at 18 k-points) on 16 vCPUs (AMD EPYC).", "r²SCAN+SOC single point with band energies, 3 runs (12 atoms, 48 k-points): from 26 s (bands at 116 k-points) to 48 s (bands at 115 k-points) on 16 vCPUs (Intel Xeon), summing to 1.9 min.", "BoltzTraP2, band interpolation and Boltzmann transport, 3 runs (12 atoms, 8 bands): from 14 s (342 irreducible k-points) to 15 s (573 irreducible k-points) on 4 vCPUs (AMD EPYC), summing to 44 s.", "BoltzTraP2, band interpolation and search for valleys (12 atoms, 8 bands, 232 irreducible k-points): 3 s on 4 vCPUs (AMD EPYC).", "Together these used 98 vCPU-minutes."]}}